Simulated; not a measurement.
{"formula": "YRu4P3", "space_group": "P4/mmm", "property": "optical response and colour of a metal", "method": {"name": "r²SCAN", "program": "dft", "known_error": "In our tests on 21 metals, its reflectance near 633 nm missed the measured one by 4 percentage points in the median, but by 19 to 28 in copper, TiN and AuAl₂, and in an earlier test by 38 in VN."}, "notes": ["The spectrum is that of independent particles, without local fields or spin–orbit coupling. The free electrons' damping isn't calculated, but taken as 0.1 eV. The transitions between bands are smeared by 0.1 eV, and their lifetimes, which would smooth peaks and dips, are left out.", "A reflectance is a flat surface's at normal incidence, and the colour is that of its mirror reflection in daylight. They and ε are means over polarisations. The film is free-standing and has that mean ε, and the sunlight is AM1.5G. The sphere is far smaller than the wavelength, and a value for a range is a mean over photon energy. The dip is the lowest clear local minimum from 390 to 750 nm, and its place is only rough.", "The lowest plasmon is taken as the first energy at which ε₁ rises through zero with an ε₂ under 2, or under 5 if that zero is sharp. The strongest peak of energy loss can lie far higher. Over 8 eV ε₁ often grazes zero, so the plasmon can be many eV wide, and another zero could have counted. Its energy hasn't been tested against measurement."], "values": {"unscreened_plasma_energy_of_free_electrons_eV": 4.59, "least_unscreened_plasma_energy_over_polarisations_eV": 4.34, "polarisation_of_plasmon_and_onset": "none, as they are those of the mean ε", "lowest_plasmon_eV": 21.07, "interband_onset_eV": null, "reflectance_percent": {"450 nm": 48, "550 nm": 46, "633 nm": 42, "650 nm": 42}, "permittivity_at_633_nm": {"ε1": 5.4, "ε2": 13}, "dip_in_reflectance": {"wavelength_nm": 680, "reflectance_percent": 41}, "interband_ε2": {"0.5 eV": 78, "0.75 eV": 49, "1 eV": 26, "1.25 eV": 14, "1.5 eV": 12, "2 eV": 13, "3 eV": 12, "5 eV": 8.8}, "colour_CIELAB": {"L*": 73, "a*": -3, "b*": -2, "C*": 4}, "sunlight_absorbed_by_an_opaque_piece_percent": 44, "daylight_through_a_10_nm_film_percent": 28, "width_of_hyperbolic_range_eV": 0.0, "absorption_of_a_small_sphere_in_water_um2_per_um3": {"400 to 700 nm": 15, "700 to 1350 nm": 8.5}, "mean_interband_ε2_from_800_to_2500_nm": 32}, "structure": {"cell": {"a": 4.002, "c": 7.506}, "sites": [["Y", "1a", 0, 0, 0], ["Ru", "4i", 0, 0.5, 0.3141], ["P", "1b", 0, 0, 0.5], ["P", "2h", 0.5, 0.5, 0.1669]], "relaxed_in": "r²SCAN", "starting_structure": "a calculated one from the Alexandria database"}, "ground_state": {"method": "r²SCAN", "program": "dft", "energy_above_hull_meV_per_atom": 49, "magnetic_order": "none"}, "notes_on_the_results": {"notes": ["The free electrons' plasma energy is 4.59 eV (4.7 across c and 4.3 along c). The mean ε₁ first rises through zero at 1.67 eV, but with an ε₂ of 11 that is too damped to count as a plasmon. The lowest zero that is sharp, or has little loss, is the plasmon at 21.07 eV.", "Up to 8 eV, the mean ε₂ of the transitions between bands has local peaks of 17 at 2.5 eV and 13 at 3.6 eV. It is already over 1 at 0.3 eV, the lowest energy that is looked at, so no onset is given. A clear window, in which it stays under 1 just above the plasmon, is looked for only where the plasmon lies under 5 eV.", "At 633 nm, by axis, ε is 8.1 + 12i across c and −0.12 + 13i along c. Depending on the polarisation, it reflects 40% across c and 47% along c, a contrast of 8 points by the unrounded values.", "Between 0.5 and 5 eV, a small sphere of it in water absorbs with its most prominent peak at 3.12 eV, where its cross-section for each volume is 28 μm² per μm³ and ε is 0.28 + 10i for the polarisation that absorbs most. By 5 eV that cross-section has risen further, to 45. The sphere's plasmon needs ε₁ near −3.5 and a small ε₂.", "From 6.79 eV to 7.84 eV, ε₁ is negative for one polarisation and positive for another, and that is the widest of several such stretches. But to count as hyperbolic it has to be larger in size than ε₂ in both, and no such range is 0.05 eV wide. Within that stretch it comes nearest at 7.32 eV, where ε is 1.1 + 6.5i across c and −1.2 + 6.5i along c."]}, "run_times": {"this_property": ["r²SCAN single point with independent-particle optics (8 atoms, 486 k-points, 110 bands, k·p interpolation between the k-points): 66 s on 4 vCPUs (AMD EPYC)."]}}